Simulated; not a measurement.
{"formula": "LaAgIn5", "space_group": "P4/mmm", "property": "surface energy and work function", "of": {"face": "(1 0 0)", "terminations": ["LaAgIn2, with 3 In at 2.43 Å beneath it as cut", "3 In, with LaAgIn2 at 2.43 Å beneath it as cut"]}, "method": {"name": "r²SCAN on a slab", "program": "dft", "known_error": "In our r²SCAN tests, work functions were 0.2 eV too low on average and up to 0.7 (37 faces of 16 crystals), and five elements' mean surface energies within 21% of measurement; compounds' are untested."}, "notes": ["The surface stress is rough: in our test on one face of a metal, it went from 0.8 to 1.9 N/m with the mesh and the thickness.", "The cut breaks 16.1 In–In (3.33 to 3.44 Å), 10.7 La–In (3.33 to 3.44 Å) and 5.4 Ag–In (2.88 Å) bonds per nm², for the two new faces together.", "The slab's two sides differ, so its energy and stress are their means, and any pair of numbers is in the order of the terminations.", "The slab is bare and stoichiometric. A learned potential (PET-OMat) chose its cut and starting positions, from which r²SCAN relaxed it, with its middle held. A reconstruction may have been missed, and no other thickness was tried."], "structure": {"cell": {"a": 4.863, "c": 7.653}, "sites": [["La", "1a", 0, 0, 0], ["Ag", "1b", 0, 0, 0.5], ["In", "1c", 0.5, 0.5, 0], ["In", "4i", 0, 0.5, 0.2979]], "relaxed_in": "r²SCAN", "starting_structure": "a calculated one from the Alexandria database", "slab": {"atoms": 21, "thickness_A": 14.6, "surface_cell": {"a": 4.86, "b": 7.65, "gamma": 90.0}}}, "values": {"mean_surface_energy_J_per_m2": 0.67, "work_function_eV": [3.55, 4.15], "mean_tensile_surface_stress_averaged_over_directions_N_per_m": 1.5, "outer_atoms_move_out_from_slab_middle_A": [{"La": -0.04, "Ag": -0.12, "In": 0.09}, {"In": 0.14}]}, "ground_state": {"method": "r²SCAN", "program": "dft", "energy_above_hull_meV_per_atom": 11, "magnetic_order": "none"}, "notes_on_the_results": {"notes": ["Another cut of this face gives 0.68 J/m²."]}, "run_times": {"this_property": ["The learned potential PET-OMat, first guess at the structure, which DFT may not use (7 atoms): 8 s on 4 vCPUs (AMD EPYC).", "The learned potential PET-OMat, screening and relaxations of candidate slabs, 3 runs (at most 112 atoms): from 31 s (1 face) to 3.1 min (13 faces) on 16 vCPUs (Intel Xeon), summing to 4.3 min.", "r²SCAN relaxation in a fixed cell, 5 runs (cell with vacuum): from 34 s (28 atoms, 36 k-points, 5 steps) to 87 s (42 atoms, 24 k-points, 5 steps) on 16 vCPUs, summing to 4.4 min.", "r²SCAN single point, 6 runs: from 10 s (14 atoms, 576 k-points) to 1.9 min (42 atoms, 48 k-points, cell with vacuum) on 16 vCPUs (AMD EPYC), summing to 4.5 min.", "r²SCAN single point, 4 runs: from 22 s (7 atoms, 1,296 k-points) to 74 s (7 atoms, 1,248 k-points) on 4 vCPUs (AMD EPYC), summing to 3.0 min.", "Together these used 3.7 vCPU-hours.", "These runs were for 5 cuts of its faces together."]}}